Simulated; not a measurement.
{"formula": "CuAgAu2", "space_group": "Pmm2", "property": "relaxed structure and formation energy", "method": {"name": "r²SCAN", "program": "dft", "known_error": "On alloys and other crystals with few anions or none in our tests, it missed measured formation enthalpies by 0.05 eV per atom and volumes by 1.5% on average. Its competing phases and elements may have used any of our builds. Put on one zero, their energies agreed within 0.13 meV per atom in nine of ten, but about one magnetic run in fifty ended in another state."}, "notes": ["A learned potential took the relaxation's first steps, and DFT finished it. No distortion of lower symmetry was looked for, except any that an order of spins or orbitals brings, so the crystal may be unstable against one.", "The values with spin–orbit coupling rest on a further run, with no atom moved. All the others leave it out.", "The hull is built from a list of measured and predicted phases of these elements, in the same method. Most of those were relaxed by a learned potential and then loosely by DFT, which in a few left the potential's cell as it was.", "In our tests the cohesive energies of 22 transition metals missed by 0.4 eV per atom on average, and a compound carries its elements' errors in proportion.", "The states at the Fermi level are averaged over about 0.1 eV.", "A label such as Au1 counts that element's sites, in the structure's order.", "The formation energy is relative to fcc Cu, fcc Ag and fcc Au."], "structure": {"cell": {"a": 2.828, "b": 4.67, "c": 4.875}, "sites": [["Cu", "1a", 0, 0, 0], ["Ag", "1b", 0, 0.5, 0.3448], ["Au", "1c", 0.5, 0, 0.5031], ["Au", "1d", 0.5, 0.5, 0.8562]], "relaxed_in": "r²SCAN", "before_relaxation": {"source": "a calculated one from the Alexandria database", "space_group": "Pmm2", "cell": {"a": 2.869, "b": 4.716, "c": 4.943}, "sites": [["Cu", "1a", 0, 0, 0], ["Ag", "1b", 0, 0.5, 0.3443], ["Au", "1c", 0.5, 0, 0.5034], ["Au", "1d", 0.5, 0.5, 0.8555]]}}, "values": {"formation_energy_eV_per_atom": -0.012, "energy_above_hull_meV_per_atom": 58, "cohesive_energy_eV_per_atom": 3.41, "band_gap_eV": 0.0, "states_at_fermi_level_per_eV_per_atom": 0.26, "unenhanced_sommerfeld_coefficient_mJ_per_K2_per_mol_of_atoms": 0.61, "density_g_per_cm3": 14.58, "volume_Å3_per_atom": 16.09, "magnetic_order": "none", "formation_energy_with_spin_orbit_eV_per_atom": -0.017, "band_gap_with_spin_orbit_eV": 0.0, "states_at_fermi_level_with_spin_orbit_per_eV_per_atom": 0.26, "dimensions_of_bonding": 3, "is_polar": true, "nearest_neighbours_Å": {"Ag–Au": 2.77, "Cu–Au": 2.8}, "neighbours": {"Cu": "8 Au (2 at 2.80, 4 at 2.82 and 2 at 2.83 Å), 2 Cu at 2.83 Å and 2 Ag at 2.88 Å [anticuboctahedron]", "Ag": "8 Au (2 at 2.77, 4 at 2.84 and 2 at 2.87 Å), 2 Ag at 2.83 Å and 2 Cu at 2.88 Å [anticuboctahedron]", "Au1": "4 Cu (2 at 2.80 and 2 at 2.83 Å), 4 Au (2 at 2.83 and 2 at 2.90 Å) and 4 Ag at 2.84 Å [anticuboctahedron]", "Au2": "4 Ag (2 at 2.77 and 2 at 2.87 Å), 4 Cu at 2.82 Å and 4 Au (2 at 2.83 and 2 at 2.90 Å) [anticuboctahedron]"}, "lowest_mixture_of_other_formulas": [{"formula": "Cu4AgAu5", "space_group": "P4/mmm", "share_of_atoms": 0.625, "formation_energy_eV_per_atom": -0.061, "structure_is_from": "Alexandria"}, {"formula": "AgAu", "space_group": "P4/mmm", "share_of_atoms": 0.375, "formation_energy_eV_per_atom": -0.079, "structure_is_by_analogy": true}], "energy_above_that_mixture_meV_per_atom": 56}, "notes_on_the_results": {"notes": ["The crystal lies 58 meV per atom above another structure of this formula, one from Alexandria in space group P4/mmm. That structure has a formation energy of −0.069 eV per atom and 16.0 Å³ per atom, and is listed with 4 atoms in its primitive cell. On its own mesh of k-points, that structure's gap is zero in r²SCAN.", "No lower state came from starting with parallel spins."]}, "run_times": {"relaxation_and_ground_state": ["The learned potential PET-MAD, first guess at the structure, which DFT may not use (4 atoms): 10 s on 4 vCPUs (Intel Xeon).", "r²SCAN single point, 4 runs (4 atoms): from 10 s (144 k-points, spin-polarised) to 22 s (504 k-points, spin-polarised, light settings) on 4 vCPUs (Intel Xeon), summing to 60 s.", "r²SCAN relaxation (4 atoms, 576 k-points, 7 steps): 23 s on 4 vCPUs (Intel Xeon).", "r²SCAN relaxation (4 atoms, 3,200 k-points, 7 steps): 48 s on 16 vCPUs (Intel Xeon).", "r²SCAN single point with band energies (4 atoms, 686 k-points, bands at 525 k-points): 52 s on 4 vCPUs (Intel Xeon).", "r²SCAN single point with density of states (4 atoms, 2,400 k-points): 58 s on 4 vCPUs (Intel Xeon).", "r²SCAN+SOC single point with density of states (4 atoms, 2,400 k-points): 49 s on 16 vCPUs (Intel Xeon).", "Together these used 39 vCPU-minutes."]}}